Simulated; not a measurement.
{"formula": "TaNbCS2", "space_group": "P3m1", "property": "optical response and colour of a metal", "method": {"name": "r²SCAN+rVV10", "program": "dft", "known_error": "In our tests on 21 metals, its reflectance near 633 nm missed the measured one by 4 percentage points in the median, but by 19 to 28 in copper, TiN and AuAl₂, and in an earlier test by 38 in VN."}, "notes": ["The spectrum is that of independent particles, without local fields or spin–orbit coupling. The free electrons' damping isn't calculated, but taken as 0.1 eV. The transitions between bands are smeared by 0.1 eV, and their lifetimes, which would smooth peaks and dips, are left out.", "A reflectance is a flat surface's at normal incidence, and the colour is that of its mirror reflection in daylight. They and ε are means over polarisations. The film is free-standing and has that mean ε, and the sunlight is AM1.5G. The sphere is far smaller than the wavelength, and a value for a range is a mean over photon energy. The dip is the lowest clear local minimum from 390 to 750 nm, and its place is only rough.", "Local fields would change ε most for light polarised perpendicular to its layers.", "The lowest plasmon is taken as the first energy at which ε₁ rises through zero with an ε₂ under 2, or under 5 if that zero is sharp. The strongest peak of energy loss can lie far higher."], "structure": {"cell": {"a": 3.277, "c": 8.632}, "sites": [["Ta", "1a", 0, 0, 0], ["Nb", "1b", "1/3", "2/3", 0.2749], ["C", "1c", "2/3", "1/3", 0.1343], ["S", "1a", 0, 0, 0.4622], ["S", "1b", "1/3", "2/3", 0.8136]], "relaxed_in": "r²SCAN+rVV10", "starting_structure": "a calculated one from the Open Quantum Materials Database"}, "values": {"unscreened_plasma_energy_of_free_electrons_eV": 3.98, "least_unscreened_plasma_energy_over_polarisations_eV": 1.09, "polarisation_of_plasmon_and_onset": "across c", "lowest_plasmon_eV": 7.13, "interband_onset_eV": null, "reflectance_percent": {"450 nm": 37, "550 nm": 31, "633 nm": 25, "650 nm": 26}, "permittivity_at_633_nm": {"ε1": 7.9, "ε2": 3.5}, "dip_in_reflectance": {"wavelength_nm": 630, "reflectance_percent": 25}, "interband_ε2": {"0.5 eV": 54, "0.75 eV": 22, "1 eV": 6.7, "1.25 eV": 3.9, "1.5 eV": 3.2, "2 eV": 3.4, "3 eV": 13, "5 eV": 11}, "colour_CIELAB": {"L*": 62, "a*": -3, "b*": -8, "C*": 9}, "sunlight_absorbed_by_an_opaque_piece_percent": 52, "daylight_through_a_10_nm_film_percent": 50, "width_of_hyperbolic_range_eV": 0.98, "absorption_of_a_small_sphere_in_water_um2_per_um3": {"400 to 700 nm": 11, "700 to 1350 nm": 12}, "mean_interband_ε2_from_800_to_2500_nm": 15}, "ground_state": {"method": "r²SCAN+rVV10", "program": "dft", "energy_above_hull_meV_per_atom": 31, "magnetic_order": "none"}, "notes_on_the_results": {"notes": ["The free electrons' plasma energy is 3.98 eV (4.8 across c and 1.1 along c). The plasmon is given for light polarised across c, where the crystal conducts best. That polarisation's ε₁ first rises through zero at 1.77 eV, but with an ε₂ of 3.4 that is too damped to count as a plasmon. With such a loss a zero counts only if its width is under a fifth of its energy, and this one's width is 0.39 eV. The lowest zero that is sharp, or has little loss, is the plasmon at 7.13 eV. By axis, the lowest plasmons are: 7.13 eV (a zero at 1.77 eV is too damped) across c and none under 8 eV (a zero at 0.23 eV is too damped) along c.", "Up to 8 eV, the mean ε₂ of the transitions between bands has local peaks of 54 at 0.5 eV, 14 at 3.1 eV and 15 at 4.6 eV. For light polarised across c, the ε₂ of the transitions between bands is already over 1 at 0.3 eV, the lowest energy that is looked at, so no onset is given. A clear window, in which it stays under 1 just above the plasmon, is looked for only where the plasmon lies under 5 eV.", "At 633 nm, by axis, ε is 2.5 + 3.5i across c and 19 + 3.5i along c. Depending on the polarisation, it reflects 18% across c and 39% along c, a contrast of 21 points.", "Between 0.5 and 5 eV, a small sphere of it in water absorbs with its most prominent peak at 1.63 eV, where its cross-section for each volume is 34 μm² per μm³ and ε is −3.0 + 3.4i for the polarisation that absorbs most. The sphere's plasmon needs ε₁ near −3.5 and a small ε₂.", "From 0.63 eV to 1.61 eV the crystal is hyperbolic: ε₁ is negative for one polarisation and positive for another, and in both larger in size than ε₂. The loss matters least at 1.08 eV, where ε is −24 + 8.5i across c and 14 + 2.4i along c. Its lower end is set by the negative ε₁, and just beyond it ε is −72 + 74i across c. Its upper end is set by the negative ε₁, and just beyond it ε is −3.3 + 3.4i across c."]}, "run_times": {"this_property": ["r²SCAN+rVV10 single point with independent-particle optics (5 atoms, 845 k-points, 58 bands, k·p interpolation between the k-points): 43 s on 4 vCPUs (AMD EPYC)."]}}